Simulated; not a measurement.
{"step": "Si–Si + H₂ → Si–H + H–Si", "site": "a vacancy of O", "place": "5.4 Å into the amorphous SiO₂ from interface 1, amorphous InGaZnO₄ under amorphous SiO₂", "stack": "amorphous SiO₂ on amorphous InGaZnO₄ (model 2)", "series": ["the reactions of one O vacancy (at O130, a vacancy of O) in a stack of amorphous SiO₂ on amorphous InGaZnO₄ (model 2), by the reagent", "the step Si–Si + H₂ → Si–H + H–Si, at the O vacancy of amorphous SiO₂ in a stack of amorphous SiO₂ on amorphous InGaZnO₄ (model 2), by its depth at interface 1, amorphous InGaZnO₄ under amorphous SiO₂"], "model": "The clean cell has 245 atoms and is 11.0 × 11.0 Å in the plane. It repeats 14 Å of amorphous InGaZnO₄ and 13 Å of amorphous SiO₂, with no vacuum. The periodic stack has 14 Å of amorphous InGaZnO₄ and 13 Å of amorphous SiO₂, with two abrupt interfaces and no hydrogen. Both glasses were melted and quenched together, with walls to keep their cations from mixing, on the learned potential NEP89, and then annealed on the learned potential PET-MAD, while a restraint kept the layers from polarising along the normal. This one was chosen from 8 that r²SCAN relaxed, by their energies, gaps, built-in fields and odd coordinations. r²SCAN aged it by keeping whichever of 280 local disturbances lowered it, and relaxed its atoms and its period at a fixed area. It is one model of many possible local structures.", "method": "Plane-wave PAW DFT in our DFT code, with waves that fade out about a cutoff of 510 eV and end at 561, the one k-point (¼, ¼, ¼) and 0.01 eV of Gaussian smearing. A model of springs sketched routes for this step, with its possible partners and the sides from which they meet. A learned potential followed those, and proposed 3 routes. The meta-GGA r²SCAN took a single point at each one's top, and relaxed the ends of the lowest 1, with all atoms free in a fixed lattice. It ran a climbing-image nudged elastic band of five inner images on 1 of them. The screened hybrid HSE06 then relaxed that route's ends and band again. The values in the double range-separated hybrid HISS are single points on HSE06's structures. The values in r²SCAN+rVV10 and the GGA RPBE are single points on r²SCAN's structures. The periodic images of each stage's fitted dipole are removed by this study's own model of layered dielectrics. Every functional's start, top and end were solved with a search for lower electronic states. This is one step at one site of one model, and another mechanism can be lower. The energies have no vibrations, tunnelling or temperature.", "known_errors": "Against 10 measured activation energies of H₂'s reaction with dangling bonds and of the H's loss, with zero-point terms, HSE06 was 0.35 eV off on average (16% of their size). That missed our marks, but beat predicting no change between like cases. The others' mean misses were: HISS 0.36 eV (17%), r²SCAN 0.39 eV (18%). At the Si and Ge of a channel, its barriers counted from H₂ in the gas were on average 0.33 eV too low (21%), and its energies to free an H atom 0.48 eV too high (18%). Some of the measured barriers count from H₂ dissolved in the oxide, which could move that first error by 0.1 eV (6%) either way. Those are all in Si, SiGe, SiC or SiO₂, and no other material's, passivant's or step's energy was checked. In 162 cases drawn at random, a wider search from another seed found a top over 0.1 eV lower in r²SCAN for 11, by up to 1.05 eV (65% of its barrier). In 124 cases, VASP's r²SCAN barrier on the same structures differed by 0.01 eV on average (0.9%). A site alone was relaxed once from the clean stack's structure, with no search for lower forms. ", "notes": ["In HSE06 and r²SCAN an atom over 5 Å away moves by over 0.4 Å between the ends, so the energies may include a change in the stack itself."], "conventions": "The reaction energy is the end's less the start's. Each is this route's own local minimum, with the reactants or the products side by side, and their lowest form can lie well under it. Atoms keep their numbers in the clean stack, but for added ones and the site's own H, which follow those, and z runs across the layers. Each near atom is given in one periodic image, so a bond may cross the cell's edge. An IAO charge is an atom's charge in our DFT code's intrinsic atomic orbitals.", "bonds_in_HSE06": {"broken": ["Si152–Si170", "H246–H247"], "formed": ["Si152–H246", "Si170–H247"]}, "barrier_eV": {"HSE06": 2.18, "HISS": 2.39, "r²SCAN": 2.11, "r²SCAN+rVV10": 2.12, "RPBE": 1.93}, "reverse_barrier_eV": {"HSE06": 2.64, "HISS": 2.91, "r²SCAN": 2.57, "r²SCAN+rVV10": 2.55, "RPBE": 2.35}, "reaction_energy_eV": {"HSE06": -0.46, "HISS": -0.52, "r²SCAN": -0.46, "r²SCAN+rVV10": -0.43, "RPBE": -0.42}, "eV over the neutral site alone and H₂ in the gas": {"start": {"HSE06": 0.39, "HISS": 0.32, "r²SCAN": 0.3, "r²SCAN+rVV10": 0.19, "RPBE": 0.74}, "top": {"HSE06": 2.57, "HISS": 2.71, "r²SCAN": 2.41, "r²SCAN+rVV10": 2.31, "RPBE": 2.68}, "end": {"HSE06": -0.07, "HISS": -0.21, "r²SCAN": -0.16, "r²SCAN+rVV10": -0.24, "RPBE": 0.33}}, "agreement_of_the_functionals": {"spread_of_the_barrier": "0.46 eV, or 21% of HSE06's barrier", "all_give_the_reaction_energy_one_sign": true}, "paths": {"HSE06": {"distance_along_it_angstrom": [0.0, 0.75, 1.81, 3.48, 4.7, 5.91, 7.24], "uncorrected_energy_eV": [0.0, 0.03, 0.15, 2.18, 0.27, -0.35, -0.46], "lengths_angstrom": {"Si152–Si170": [2.37, 2.38, 2.39, 2.74, 3.32, 3.57, 3.52], "Si152–H246": [3.12, 2.97, 2.71, 1.85, 1.43, 1.43, 1.44], "Si170–H247": [3.14, 2.85, 2.54, 1.68, 1.47, 1.45, 1.45], "H246–H247": [0.74, 0.74, 0.74, 1.09, 1.87, 1.98, 2.01]}}, "r²SCAN": {"distance_along_it_angstrom": [0.0, 0.95, 2.2, 3.5, 4.74, 6.06, 7.19], "uncorrected_energy_eV": [0.0, 0.04, 0.31, 2.11, 0.23, -0.39, -0.46], "lengths_angstrom": {"Si152–Si170": [2.38, 2.38, 2.42, 2.74, 3.33, 3.59, 3.54], "Si152–H246": [3.13, 2.95, 2.55, 1.86, 1.44, 1.43, 1.44], "Si170–H247": [3.13, 2.83, 2.42, 1.68, 1.47, 1.45, 1.44], "H246–H247": [0.74, 0.74, 0.74, 1.1, 1.87, 2.0, 2.02]}}}, "hydrogen's_vibrations_in_r²SCAN": {"moving_atoms_with_all_others_held": ["H246", "H247"], "harmonic_modes_per_cm": {"start": [216, 268, 344, 413, 624, 4471], "top": ["1151i", 827, 1084, 1141, 1611, 2049], "end": [748, 814, 925, 1127, 2405, 2478], "H₂ in the gas": [4437]}, "zero_point_energy_to_add_eV": {"barrier": {"H": 0.023, "D": 0.017}, "top_over_H₂_in_the_gas": {"H": 0.14, "D": 0.1}, "reverse_barrier": {"H": -0.111, "D": -0.078}, "reaction_energy": {"H": 0.134, "D": 0.095}}}, "rates": {"about": "Estimates as (kT/h) exp(−barrier/kT), with any zero-point term above, and with no entropy or tunnelling. They are for atoms that already lie as at that end, so the supply of a reactant isn't in them. A barrier under 0.15 eV has none, nor has a path with no top between its ends, or an end that is held or that lies over a dip. The isotope ratio is from the harmonic partition functions of the modes above. An error of 0.1 eV is a factor of 18 at 125 °C, and of 6 at 400 °C.", "forward at 125 °C": {"log10_per_second": {"HSE06": -15.0, "HISS": -17.6, "r²SCAN": -14.1, "r²SCAN+rVV10": -14.2, "RPBE": -11.8}, "spread_in_decades": 5.8, "rate_over_that_with_D_for_every_moving_H": 1.8}, "forward at 400 °C": {"log10_per_second": {"HSE06": -3.3, "HISS": -4.9, "r²SCAN": -2.8, "r²SCAN+rVV10": -2.9, "RPBE": -1.5}, "spread_in_decades": 3.4, "rate_over_that_with_D_for_every_moving_H": 1.9}, "reverse at 125 °C": {"log10_per_second": {"HSE06": -19.1, "HISS": -22.5, "r²SCAN": -18.2, "r²SCAN+rVV10": -18.0, "RPBE": -15.4}, "spread_in_decades": 7.1, "rate_over_that_with_D_for_every_moving_H": 2.8}, "reverse at 400 °C": {"log10_per_second": {"HSE06": -5.8, "HISS": -7.8, "r²SCAN": -5.3, "r²SCAN+rVV10": -5.1, "RPBE": -3.6}, "spread_in_decades": 4.2, "rate_over_that_with_D_for_every_moving_H": 2.0}}, "electrons_in_HSE06": {"gap of amorphous InGaZnO₄, eV": 2.62, "start": {"iao_charges": {"H246": 0.01, "H247": -0.02, "Si170": 1.4, "Si152": 1.4}, "localised orbitals over the valence edge of amorphous InGaZnO₄": [{"eV": -0.26, "spin": "both", "filling": 1.0, "largest_shares": {"Si170": 0.22, "Si152": 0.21, "O194": 0.1, "O213": 0.09}}]}, "top": {"iao_charges": {"H246": 0.03, "H247": -0.16, "Si170": 1.52, "Si152": 1.41}, "localised orbitals over the valence edge of amorphous InGaZnO₄": [{"eV": 1.34, "spin": "both", "filling": 1.0, "largest_shares": {"H247": 0.28, "Si152": 0.17, "H246": 0.15, "O194": 0.07}}]}, "end": {"iao_charges": {"H246": -0.23, "H247": -0.2, "Si170": 1.58, "Si152": 1.63}, "localised orbitals over the valence edge of amorphous InGaZnO₄": [{"eV": -0.73, "spin": "both", "filling": 1.0, "largest_shares": {"H247": 0.1, "H246": 0.08, "O73": 0.04, "O236": 0.03}}, {"eV": -0.72, "spin": "both", "filling": 1.0, "largest_shares": {"H247": 0.11, "H246": 0.09, "O97": 0.03, "O220": 0.03}}]}}, "ends_in_HSE06": {"start": [{"atom": "H246", "bonds_angstrom": {"H247": 0.738}}, {"atom": "H247", "bonds_angstrom": {"H246": 0.738}}, {"atom": "Si170", "bonds_angstrom": {"O97": 1.621, "O194": 1.623, "O118": 1.632, "Si152": 2.374}, "bond_angles_degrees": [102.0, 102.6, 107.0, 109.7, 110.7, 124.6]}, {"atom": "Si152", "bonds_angstrom": {"O95": 1.635, "O220": 1.646, "O213": 1.648, "Si170": 2.374}, "bond_angles_degrees": [105.6, 105.8, 109.3, 109.8, 112.1, 114.0]}], "end": [{"atom": "H246", "bonds_angstrom": {"Si152": 1.44}}, {"atom": "H247", "bonds_angstrom": {"Si170": 1.445}}, {"atom": "Si170", "bonds_angstrom": {"H247": 1.445, "O194": 1.618, "O118": 1.625, "O97": 1.63}, "bond_angles_degrees": [105.2, 105.3, 106.1, 109.7, 113.8, 117.0]}, {"atom": "Si152", "bonds_angstrom": {"H246": 1.44, "O95": 1.613, "O213": 1.632, "O220": 1.634}, "bond_angles_degrees": [102.5, 103.2, 112.0, 112.2, 112.8, 113.2]}]}, "near_atoms_in_HSE06_angstrom": {"start": {"H247": [-1.17, -0.21, -1.26], "H246": [-1.66, 0.0, -0.76], "Si170": [1.0, -1.24, 0.78], "O97": [1.3, 0.32, 1.07], "O118": [1.22, -1.55, -0.81], "O91": [-0.24, 1.88, 2.4], "O203": [-2.25, 0.96, 0.97], "Si172": [-1.33, 2.28, 1.25], "O128": [0.32, -0.05, -2.74], "O140": [-0.42, 2.89, 0.04], "Si152": [-1.06, -2.33, 1.23], "Si169": [1.31, 1.57, 2.11], "Si151": [1.33, -1.23, -2.37], "O194": [2.13, -1.98, 1.67], "O95": [-1.65, -2.79, -0.23], "O213": [-2.09, -1.38, 2.1], "Si167": [-2.73, 0.1, 2.3], "Si158": [-0.03, 0.91, -3.98], "O87": [-1.0, 2.09, -3.42], "O210": [-3.35, -1.77, -1.93], "O229": [-2.3, 1.13, 3.53], "O220": [-0.79, -3.73, 2.05], "Si164": [-2.78, -3.15, -1.32], "O205": [-3.19, 0.5, -3.09], "Si145": [2.63, -3.5, 1.78], "O182": [2.52, -4.12, 0.28], "O116": [0.39, 5.17, 0.92], "O235": [1.66, -4.38, 2.71], "Si171": [0.22, -4.98, 2.29]}, "top, those over 0.1 Å from the start": {"H247": [0.0, 0.0, 0.0], "H246": [-0.39, -0.83, 0.59], "Si170": [1.16, -1.02, 0.64], "O97": [1.96, 0.34, 1.1], "O118": [1.39, -1.64, -0.85], "O91": [-0.13, 1.39, 2.14], "O203": [-2.29, 0.78, 0.86], "Si172": [-1.24, 2.02, 1.13], "O140": [-0.37, 2.76, -0.03], "Si169": [1.47, 1.54, 2.08], "O194": [1.9, -2.05, 1.68], "O213": [-2.24, -1.53, 2.09], "Si167": [-2.78, -0.01, 2.24], "O229": [-2.27, 1.01, 3.44], "O116": [0.28, 5.14, 0.84], "O235": [1.64, -4.48, 2.66]}, "end, those over 0.1 Å from the start": {"H247": [0.08, -0.5, 1.08], "H246": [0.06, -2.51, 1.11], "Si170": [1.47, -0.75, 0.75], "O97": [2.23, 0.67, 1.02], "O118": [1.47, -1.31, -0.78], "O91": [0.05, 1.57, 2.19], "O203": [-2.07, 0.73, 0.84], "Si172": [-1.11, 2.03, 1.14], "O128": [0.28, 0.04, -2.65], "O140": [-0.26, 2.75, -0.05], "Si152": [-1.34, -2.8, 1.3], "Si169": [1.65, 1.77, 2.07], "Si151": [1.37, -1.1, -2.36], "O194": [2.19, -1.82, 1.72], "O95": [-1.87, -3.05, -0.2], "O213": [-2.12, -1.59, 2.07], "Si167": [-2.63, -0.06, 2.19], "O210": [-3.25, -1.69, -1.94], "O229": [-2.14, 0.97, 3.39], "O220": [-1.29, -4.18, 2.18], "Si164": [-2.94, -3.16, -1.39], "Si145": [2.45, -3.4, 1.78], "O182": [2.35, -3.97, 0.25], "O116": [0.24, 5.19, 0.8], "O235": [1.33, -4.2, 2.62], "Si171": [0.04, -5.12, 2.25]}}, "run_times": ["r²SCAN relaxation in our DFT code (245 atoms): 64 s on 16 vCPUs (AMD EPYC).", "r²SCAN single point with a search for lower states in our DFT code, 5 runs (244 to 246 atoms): 119 to 258 s each on 16 vCPUs (AMD EPYC).", "sketches of the reaction's routes from a model of springs: 5 s on 2 vCPUs (AMD EPYC).", "searches for saddles and their ends with a learned potential, and not DFT (246 atoms): 36 s on one shared H100.", "r²SCAN single point in our DFT code, 3 runs (246 atoms): 59 to 124 s each on 16 vCPUs (AMD EPYC, Intel Xeon).", "r²SCAN relaxation of a reaction's end in our DFT code, 3 runs (244 to 246 atoms): 133 to 158 s each on 16 vCPUs (AMD EPYC, Intel Xeon).", "r²SCAN elastic band in our DFT code (246 atoms): 1,608 s on 16 vCPUs (AMD EPYC).", "HSE06 relaxation in our DFT code (245 atoms): 499 s on 16 vCPUs (AMD EPYC).", "HSE06 single point with a search for lower states in our DFT code, 5 runs (244 to 246 atoms): 34 to 40 s each on one H200.", "HSE06 relaxation of a reaction's end in our DFT code (246 atoms): 19 s on one H100.", "HSE06 relaxation of a reaction's end in our DFT code, 2 runs (244 to 246 atoms): 16 to 17 s each on one H200.", "HSE06 elastic band in our DFT code (246 atoms): 128 s on one H200.", "HISS single point with a search for lower states in our DFT code, 4 runs (244 to 246 atoms): 54 to 65 s each on one H200.", "HISS single point with a search for lower states in our DFT code (246 atoms): 60 s on one H100.", "RPBE single point with a search for lower states in our DFT code, 5 runs (244 to 246 atoms): 85 to 152 s each on 16 vCPUs (AMD EPYC, Intel Xeon).", "r²SCAN+rVV10 single point with a search for lower states in our DFT code, 5 runs (244 to 246 atoms): 113 to 224 s each on 16 vCPUs (AMD EPYC, Intel Xeon).", "r²SCAN displacements of hydrogen in our DFT code, 3 runs (246 atoms): 270 to 812 s each on 16 vCPUs (AMD EPYC, Intel Xeon)."]}